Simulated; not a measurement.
{"formula": "Rb2CaHf3O8", "space_group": "R3m", "property": "spin–orbit splittings at the band edges", "method": {"name": "r²SCAN with spin–orbit coupling", "program": "dft", "known_error": "In our tests on 11 semiconductors with no atom heavier than tellurium, r²SCAN's split-off energies were typically 5% under the measured ones (in Carrier and Wei, arXiv:cond-mat/0403409), while its gaps are usually too narrow, and its spin splittings have had only one test against measurement (Sakano et al., arXiv:1205.3005)."}, "notes": ["The bands, and so the gap, were made self-consistent with spin–orbit coupling, with no atom moved.", "Coordinates of k are in the reciprocal axes of the conventional cell.", "The remaining notes are on the crystal's structure and ground state.", "The gap in r²SCAN is typically 20 to 30% too narrow, by our tests."], "values": {"r²SCAN_gap_without_the_coupling_eV": 4.53, "r²SCAN_gap_with_the_coupling_eV": 4.53, "valence_top_at": "near k = (0.18, 0.4, 1.01)", "conduction_bottom_at": "Γ", "valence_spin_splitting_meV": 2, "conduction_spin_splitting_meV": 0, "conduction_spin_splitting_coefficient_α_eV_Å": "under 0.05"}, "structure": {"cell": {"a": 6.53, "c": 20.364}, "sites": [["Rb", "3a", 0, 0, 0], ["Rb", "3a", 0, 0, 0.3523], ["Ca", "3a", 0, 0, 0.5177], ["Hf", "9b", 0.1654, 0.8346, 0.8334], ["O", "3a", 0, 0, 0.2184], ["O", "3a", 0, 0, 0.7815], ["O", "9b", 0.1575, 0.8425, 0.1186], ["O", "9b", 0.1857, 0.8143, 0.5536]], "relaxed_in": "r²SCAN", "starting_structure": "a calculated one from the Alexandria database"}, "ground_state": {"method": "r²SCAN", "program": "dft", "energy_above_hull_meV_per_atom": 66, "magnetic_order": "none"}, "notes_on_the_results": {"notes": ["Without the coupling, neither edge is a threefold level that lies clear of the other bands, so no split-off energy is given.", "Spins at the valence edge: the band's two branches lie 1.9 meV apart. The edge lies 0.174 Å⁻¹ from the zone-boundary point k = (0, 0.5, 1), where time reversal makes them meet, and 3.8 meV higher than the band there. That is more than the splitting, so the edge has been moved by something else, and no linear coefficient describes it.", "Spins at the conduction edge: the band's two branches lie within 1 meV of each other. Near Γ they have no splitting that is linear in k, or one with a coefficient under 0.05 eV Å."]}, "run_times": {"this_property": ["r²SCAN+SOC single point with band energies (14 atoms, 50 k-points, with a search for the band edges over many further k-points): 53 s on 16 vCPUs (Intel Xeon)."]}}